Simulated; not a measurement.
{"formula": "BaAg2SiSe3S", "space_group": "Cm", "property": "Bader charges", "method": {"name": "r²SCAN+rVV10, with Bader's analysis of the density", "program": "our DFT code", "known_error": "In our tests on over 100 crystals, our DFT code's and VASP's mean charges of an element differed by 0.01 e in the median, and by about 0.3 e at most, in perchlorates, where our DFT code's match a calculation with all the electrons."}, "notes": ["A Bader charge is not an oxidation state: in a salt it's usually smaller, and in an alloy it also counts how the atoms share the space.", "Our own script averages the atoms' charges, and gives any maximum of the density on a bond between two like atoms of a non-metal or metalloid to those atoms.", "The remaining notes are on the crystal's structure and ground state.", "r²SCAN+rVV10 puts Cu's and Ag's filled d levels too high, so such a compound's gap is typically 0.6 to 1.1 eV too narrow, and can close."], "structure": {"cell": {"a": 8.171, "b": 9.932, "c": 6.347, "beta": 129.27}, "sites": [["Ag", "4b", 0, 0.2435, 0], ["Ba", "2a", 0.4861, 0, 0.4889], ["Si", "2a", -0.0059, 0, 0.513], ["Se", "2a", 0.6525, 0, 0.1233], ["Se", "4b", 0.1473, 0.1893, 0.5059], ["S", "2a", 0.0221, 0, 0.8692]], "relaxed_in": "r²SCAN+rVV10", "starting_structure": "a calculated one from the Open Quantum Materials Database"}, "values": {"mean_charges_e": {"Ag": 0.34, "Ba": 1.5, "Si": 2.37, "Se": -1.1, "S": -1.25}, "mean_basin_volumes_Å3": {"Ag": 22.6, "Ba": 26.7, "Si": 7.4, "Se": 30.7, "S": 27.8}}, "ground_state": {"method": "r²SCAN+rVV10", "program": "our DFT code", "energy_above_hull_meV_per_atom": 11, "magnetic_order": "none"}, "run_times": {"this_property": ["Our DFT code, r²SCAN+rVV10 single point with Bader charges (8 atoms, 192 k-points): 39 s on 4 vCPUs (AMD EPYC)."]}}